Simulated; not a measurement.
{"series": "The ions of RuH2Clₙ, in the gas", "what_changes": "the number of Cl ligands, n", "about": "These values are gathered from the members' own records, and the series may have further members that aren't given here. A pair of members is compared in the methods that have both. The methods disagree on it if two put it in opposite orders, each by more than any stated margin, and it's otherwise too close to tell if one is within that margin. Signs are counted likewise. A percentage is null where the mean size is within the margin. Agreement between methods doesn't show that they're right.", "quantities": [{"quantity": "the vertical ionisation energy, in eV", "methods_and_checks": ["Single points in PySCF, in a triple-zeta basis with diffuse functions (quadruple zeta for CCSD(T)), on ωB97X-D3(BJ) structures, with a shared spin–orbit shift and, unless the value is vertical, zero-point energy. A member may never have been made. The check that follows covers only the members that are marked as within it. On 24 measured vertical ionisation energies of transition metals' compounds (d⁰ and d¹⁰ halides and oxides, metallocenes and two carbonyls), ωB97M-V is off by a mean of 0.22 eV (2.3%), which passes the limit of 5% that was set beforehand, as do its trends."], "members": [{"member": "RuH2", "ωB97M-V": 8.36, "PBE0-D3(BJ)": 8.32, "r²SCAN-D4": 8.37, "B2GP-PLYP-D3(BJ)": 8.35, "CCSD(T)": 8.29}, {"member": "RuH2Cl", "note": "One start of RuH2Cl rearranged or fell apart, and ended 0.3 eV lower in the search's def2-SVP. The values are for the intact form.", "ωB97M-V": 8.86, "PBE0-D3(BJ)": 8.7, "r²SCAN-D4": 8.59, "B2GP-PLYP-D3(BJ)": 8.75, "CCSD(T)": 8.74}, {"member": "RuH2Cl2", "ωB97M-V": 10.17, "PBE0-D3(BJ)": 9.94, "r²SCAN-D4": 9.74, "B2GP-PLYP-D3(BJ)": 9.97, "CCSD(T)": 10.07}], "agreement": {"margin": 0.05, "all methods": {"on_each_member's_sign": {"agree": 3, "disagree": 0}, "on_each_pair's_order": {"agree": 3, "disagree": 0}}, "PBE0-D3(BJ) against ωB97M-V": {"on_each_member's_sign": {"agree": 3, "disagree": 0}, "on_each_pair's_order": {"agree": 3, "disagree": 0}, "mean_difference": -0.143, "mean_absolute_difference_as_percent_of_the_mean_size": 1.6, "mean_absolute_difference_in_changes_between_members_as_percent_of_their_mean_size": 10.5}, "r²SCAN-D4 against ωB97M-V": {"on_each_member's_sign": {"agree": 3, "disagree": 0}, "on_each_pair's_order": {"agree": 3, "disagree": 0}, "mean_difference": -0.23, "mean_absolute_difference_as_percent_of_the_mean_size": 2.6, "mean_absolute_difference_in_changes_between_members_as_percent_of_their_mean_size": 24.3}, "B2GP-PLYP-D3(BJ) against ωB97M-V": {"on_each_member's_sign": {"agree": 3, "disagree": 0}, "on_each_pair's_order": {"agree": 3, "disagree": 0}, "mean_difference": -0.107, "mean_absolute_difference_as_percent_of_the_mean_size": 1.2, "mean_absolute_difference_in_changes_between_members_as_percent_of_their_mean_size": 10.5}, "CCSD(T) against ωB97M-V": {"on_each_member's_sign": {"agree": 3, "disagree": 0}, "on_each_pair's_order": {"agree": 3, "disagree": 0}, "mean_difference": -0.0967, "mean_absolute_difference_as_percent_of_the_mean_size": 1.1, "mean_absolute_difference_in_changes_between_members_as_percent_of_their_mean_size": 2.8}}}, {"quantity": "the adiabatic ionisation energy, in eV", "methods_and_checks": ["Single points in PySCF, in a triple-zeta basis with diffuse functions (quadruple zeta for CCSD(T)), on ωB97X-D3(BJ) structures, with a shared spin–orbit shift and, unless the value is vertical, zero-point energy. A member may never have been made. Each ion has the lowest form that any start reached. Other isomers weren't searched for, and may lie lower. The check that follows covers only the members that are marked as within it. On 23 measured adiabatic ionisation energies of transition metals' compounds (small oxides, carbonyls, Cp compounds and three monofluorides), ωB97M-V is off by a mean of 0.22 eV (2.9%), which passes the limit of 5% that was set beforehand, as do its trends."], "members": [{"member": "RuH2", "note": "RuH2⁺ has 1 new H–H contact at a bonding distance (0.82 Å). So this value isn't comparable with an intact ion's.", "ωB97M-V": 7.32, "PBE0-D3(BJ)": 7.45, "r²SCAN-D4": 7.69, "B2GP-PLYP-D3(BJ)": 7.34, "CCSD(T)": 7.42}, {"member": "RuH2Cl", "note": "RuH2Cl⁺ has 1 new H–H contact at a bonding distance (0.78 Å). So this value isn't comparable with an intact ion's. One start of RuH2Cl rearranged or fell apart, and ended 0.3 eV lower in the search's def2-SVP. The values are for the intact form. The triplet of RuH2Cl⁺ lies too close to its quintet to be sure of its spin.", "ωB97M-V": 8.24, "PBE0-D3(BJ)": 8.14, "r²SCAN-D4": 8.28, "B2GP-PLYP-D3(BJ)": 8.16, "CCSD(T)": 8.19}, {"member": "RuH2Cl2", "note": "RuH2Cl2⁺ has 1 stretched or broken Ru–H bond (2.98 Å) and 1 new Cl–H contact at a bonding distance (1.29 Å). So this value isn't comparable with an intact ion's.", "ωB97M-V": 9.0, "PBE0-D3(BJ)": 9.05, "r²SCAN-D4": 9.28, "B2GP-PLYP-D3(BJ)": 9.14, "CCSD(T)": 9.11}], "agreement": {"margin": 0.05, "all methods": {"on_each_member's_sign": {"agree": 3, "disagree": 0}, "on_each_pair's_order": {"agree": 3, "disagree": 0}}, "PBE0-D3(BJ) against ωB97M-V": {"on_each_member's_sign": {"agree": 3, "disagree": 0}, "on_each_pair's_order": {"agree": 3, "disagree": 0}, "mean_difference": 0.0267, "mean_absolute_difference_as_percent_of_the_mean_size": 1.1, "mean_absolute_difference_in_changes_between_members_as_percent_of_their_mean_size": 13.7}, "r²SCAN-D4 against ωB97M-V": {"on_each_member's_sign": {"agree": 3, "disagree": 0}, "on_each_pair's_order": {"agree": 3, "disagree": 0}, "mean_difference": 0.23, "mean_absolute_difference_as_percent_of_the_mean_size": 2.8, "mean_absolute_difference_in_changes_between_members_as_percent_of_their_mean_size": 19.6}, "B2GP-PLYP-D3(BJ) against ωB97M-V": {"on_each_member's_sign": {"agree": 3, "disagree": 0}, "on_each_pair's_order": {"agree": 3, "disagree": 0}, "mean_difference": 0.0267, "mean_absolute_difference_as_percent_of_the_mean_size": 1.0, "mean_absolute_difference_in_changes_between_members_as_percent_of_their_mean_size": 13.1}, "CCSD(T) against ωB97M-V": {"on_each_member's_sign": {"agree": 3, "disagree": 0}, "on_each_pair's_order": {"agree": 3, "disagree": 0}, "mean_difference": 0.0533, "mean_absolute_difference_as_percent_of_the_mean_size": 1.1, "mean_absolute_difference_in_changes_between_members_as_percent_of_their_mean_size": 9.5}}}, {"quantity": "the adiabatic electron affinity, in eV", "methods_and_checks": ["Single points in PySCF, in a triple-zeta basis with diffuse functions (quadruple zeta for CCSD(T)), on ωB97X-D3(BJ) structures, with a shared spin–orbit shift and, unless the value is vertical, zero-point energy. A member may never have been made. Each ion has the lowest form that any start reached. Other isomers weren't searched for, and may lie lower. The check that follows covers only the members that are marked as within it. On 36 measured adiabatic electron affinities of transition metals' compounds (mostly oxides and carbonyls, with only two halides), ωB97M-V is off by a mean of 0.20 eV (9.8%), which passes the limit of 12% that was set beforehand, as do its trends."], "members": [{"member": "RuH2", "ωB97M-V": 1.06, "PBE0-D3(BJ)": 0.87, "r²SCAN-D4": 0.85, "B2GP-PLYP-D3(BJ)": 0.98, "CCSD(T)": 1.07}, {"member": "RuH2Cl", "note": "One start of RuH2Cl rearranged or fell apart, and ended 0.3 eV lower in the search's def2-SVP. The values are for the intact form.", "ωB97M-V": 2.38, "PBE0-D3(BJ)": 2.28, "r²SCAN-D4": 2.28, "B2GP-PLYP-D3(BJ)": 2.35, "CCSD(T)": 2.4}, {"member": "RuH2Cl2", "ωB97M-V": 2.82, "PBE0-D3(BJ)": 2.56, "r²SCAN-D4": 2.39, "B2GP-PLYP-D3(BJ)": 2.65, "CCSD(T)": 2.69}], "agreement": {"margin": 0.05, "all methods": {"on_each_member's_sign": {"agree": 3, "disagree": 0}, "on_each_pair's_order": {"agree": 3, "disagree": 0}}, "PBE0-D3(BJ) against ωB97M-V": {"on_each_member's_sign": {"agree": 3, "disagree": 0}, "on_each_pair's_order": {"agree": 3, "disagree": 0}, "mean_difference": -0.183, "mean_absolute_difference_as_percent_of_the_mean_size": 8.8, "mean_absolute_difference_in_changes_between_members_as_percent_of_their_mean_size": 9.1}, "r²SCAN-D4 against ωB97M-V": {"on_each_member's_sign": {"agree": 3, "disagree": 0}, "on_each_pair's_order": {"agree": 3, "disagree": 0}, "mean_difference": -0.247, "mean_absolute_difference_as_percent_of_the_mean_size": 11.8, "mean_absolute_difference_in_changes_between_members_as_percent_of_their_mean_size": 18.7}, "B2GP-PLYP-D3(BJ) against ωB97M-V": {"on_each_member's_sign": {"agree": 3, "disagree": 0}, "on_each_pair's_order": {"agree": 3, "disagree": 0}, "mean_difference": -0.0933, "mean_absolute_difference_as_percent_of_the_mean_size": 4.5, "mean_absolute_difference_in_changes_between_members_as_percent_of_their_mean_size": 8.0}, "CCSD(T) against ωB97M-V": {"on_each_member's_sign": {"agree": 3, "disagree": 0}, "on_each_pair's_order": {"agree": 3, "disagree": 0}, "mean_difference": -0.0333, "mean_absolute_difference_as_percent_of_the_mean_size": 2.6, "mean_absolute_difference_in_changes_between_members_as_percent_of_their_mean_size": 8.5}}}, {"quantity": "the peak of the total cross section for ionisation by electrons, in Å²", "methods_and_checks": ["The binary-encounter-Bethe (BEB) model, on PySCF's Hartree–Fock orbitals with its threshold moved to DFT's ionisation energy, or on G₀W₀'s levels from ωB97X-D3(BJ). Both have core potentials beyond Ne. On 1 measured peak cross section of a transition metal's compound, BEB on Hartree–Fock's levels is off by 0.30 Å² (2.0%), but that is too few to judge."], "members": [{"member": "RuH2", "BEB on Hartree–Fock's levels": 7.44, "BEB on G₀W₀'s levels": 8.46}, {"member": "RuH2Cl", "note": "One start of RuH2Cl rearranged or fell apart, and ended 0.3 eV lower in the search's def2-SVP. The values are for the intact form.", "BEB on Hartree–Fock's levels": 9.49, "BEB on G₀W₀'s levels": 11.2}, {"member": "RuH2Cl2", "BEB on Hartree–Fock's levels": 11.3, "BEB on G₀W₀'s levels": 13.3}], "agreement": {"BEB on G₀W₀'s levels against BEB on Hartree–Fock's levels": {"on_each_member's_sign": {"agree": 3, "disagree": 0}, "on_each_pair's_order": {"agree": 3, "disagree": 0}, "mean_difference": 1.58, "mean_absolute_difference_as_percent_of_the_mean_size": 16.8, "mean_absolute_difference_in_changes_between_members_as_percent_of_their_mean_size": 25.4}}}, {"quantity": "the mean static electronic polarisability, in Å³", "methods_and_checks": ["ωB97M-V without its VV10 term, in PySCF, with all electrons in x2c-TZVPPall and diffuse functions. The polarisability is the electronic part alone, from the dipole in small static fields. The check that follows covers only the members that are marked as within it. On 16 measured polarisabilities (of hydrides, halides, three metallocenes and OsO4), ωB97M-V is off by a mean of 0.31 Å³ (3.6%), which passes the limit of 6% that was set beforehand, as do its trends."], "members": [{"member": "RuH2", "ωB97M-V": 6.13}, {"member": "RuH2Cl", "note": "One start of RuH2Cl rearranged or fell apart, and ended 0.3 eV lower in the search's def2-SVP. The values are for the intact form.", "ωB97M-V": 8.03}, {"member": "RuH2Cl2", "ωB97M-V": 10.6}]}]}